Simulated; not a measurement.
{"formula": "Cs2VF6", "space_group": "Cmcm", "property": "magnetic ground state among collinear orders", "method": {"name": "r²SCAN+U (U = 1 eV on V)", "program": "dft", "known_error": "On oxides and halides with a U in our tests, it told rightly whether a magnet has a net moment or is an antiferromagnet in 158 of 184, missed measured ordered moments by 0.3 μB on average, and gave an order to 10 of 11 that really have none. Its competing phases and elements may have used one too. Put on one zero, their energies agreed within 0.13 meV per atom in nine of ten, but about one magnetic run in fifty ended in another state."}, "notes": ["The moments are spins alone, and a site's is that within a sphere whose radius is about 0.4 of its atom's shortest bond.", "In our tests on five chlorides and bromides, the gap in r²SCAN with a U was up to 1.5 eV too narrow. We have tested no fluoride, whose gap may be several eV too narrow.", "A U can give moments to a compound with one d electron that really has none, as it does the metal SrVO₃, and VO₂, whose ions really pair."], "caution": "Some of these results are doubtful; see the notes after them.", "values": {"magnetic_order": "ferromagnetic", "kind_of_order_is_decided_in_this_method": false, "net_moment_μB_per_formula_unit": 1.0, "magnetisation_T": 0.071, "site_moments_μB": {"V": 0.76}, "list_of_orders": [{"order": "spins opposed in none of the V–V pairs at 4.94 Å and 2/3 at 6.20 Å", "energy_meV_per_magnetic_atom": -0.1}, {"order": "parallel spins", "energy_meV_per_magnetic_atom": 0}, {"order": "spins opposed in half of the V–V pairs at 4.94 Å and 2/3 at 6.20 Å", "energy_meV_per_magnetic_atom": 0.0}, {"order": "spins opposed in all of the V–V pairs at 4.94 Å and 2/3 at 6.20 Å", "energy_meV_per_magnetic_atom": 0.1}]}, "structure": {"cell": {"a": 6.189, "b": 14.61, "c": 7.274}, "sites": [["Cs", "4c", 0, 0.0462, 0.25], ["Cs", "4c", 0, 0.7283, 0.25], ["V", "4c", 0, 0.3854, 0.25], ["F", "4c", 0, 0.2596, 0.25], ["F", "4c", 0, 0.5074, 0.25], ["F", "16h", 0.2182, 0.3823, 0.0708]], "relaxed_in": "r²SCAN+U (U = 1 eV on V)", "starting_structure": "a calculated one from the Materials Project"}, "ground_state": {"method": "r²SCAN+U", "program": "dft", "energy_above_hull_meV_per_atom": 0}, "notes_on_the_results": {"notes": ["By their coarse meshes of k-points, the list's energies can be several meV off.", "The lowest orders that were compared lie within 1 meV per magnetic atom of each other, so in this method the crystal would order only below about 10 K, if at all, unless other pairs of spins couple more strongly.", "The magnetic order is undecided, since the lowest states are too close to rank with confidence. One of them has opposed spins and no net moment, and the values are for another.", "This is the lowest state found from nine collinear starts. The list's distances and energies, per V, are from rougher runs with fewer k-points, on the structure relaxed from parallel spins. The differences below zero are too small for those runs to tell, and weren't followed up. In the rougher runs, an opposed order at +0.1 meV per V has a gap in r²SCAN+U that is 0.05 eV wider than parallel spins'. The list leaves out further states, from +0.1 up.", "The electrons with a U may settle in several states, and this is the lowest that a search found in this cell."]}}